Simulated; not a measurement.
{"formula": "C16H26Cu2N4O12", "space_group": "P-1", "property": "relaxed structure and formation energy", "method": {"name": "r²SCAN+rVV10", "program": "dft", "known_error": "On molecular and organic crystals with hydrogen in our tests, none with a Hubbard U, it put 14 formation energies 0.1 eV per atom below their measured enthalpies, and made volumes 5% too small, on average. Its competing phases and elements may have used one too. Put on one zero, their energies agreed within 0.13 meV per atom in nine of ten, but about one magnetic run in fifty ended in another state."}, "notes": ["The hull is built from a list of measured and predicted phases of these elements, in the same method. Most of those were relaxed by a learned potential and then loosely by DFT, which in a few left the potential's cell as it was.", "In our tests the cohesive energies of 22 transition metals missed by 0.4 eV per atom on average, and a compound carries its elements' errors in proportion.", "The formation energy leaves out zero-point energy, which matters with so much hydrogen.", "An organic compound can lie far above the hull and still keep, since its bonds change only over high barriers.", "The groups are judged by their atoms' distances, and leave out bonds to metals.", "A label such as N1 counts that element's sites, in the structure's order.", "The formation energy is relative to N₂ molecules, H₂ molecules, fcc Cu, graphite and O₂ molecules.", "Our list of phases has no other structure of this formula, so none was compared.", "r²SCAN binds monovalent Cu in oxides too weakly against divalent Cu and the metal, by about 0.1 eV for each Cu atom in our test against measurement. So it makes Cu₂O unstable against CuO and Cu, though the real one is stable.", "Without a U, the gap in r²SCAN+rVV10 of a compound with moments on an open d shell can be several times too narrow.", "r²SCAN+rVV10 can choose the wrong magnetic order, or give one to a crystal that really has none."], "structure": {"cell": {"a": 7.106, "b": 7.856, "c": 10.83, "alpha": 77.81, "beta": 81.44, "gamma": 64.7}, "sites": [["N", "2i", 0.1314, 0.0824, 0.3478], ["N", "2i", 0.2423, 1.0107, 0.2463], ["H", "2i", 0.0141, 0.5811, 0.8502], ["H", "2i", 0.0254, 0.505, 0.7036], ["H", "2i", 0.1273, 0.1414, 0.5211], ["H", "2i", 0.1762, 0.6547, 0.3335], ["H", "2i", 0.253, 0.4298, 0.7861], ["H", "2i", 0.2551, 0.7346, 0.6711], ["H", "2i", 0.2895, 0.6613, 0.5422], ["H", "2i", 0.271, 0.1346, 0.6706], ["H", "2i", 0.3214, 0.3871, 0.071], ["H", "2i", 0.3763, 0.4934, 0.3935], ["H", "2i", 0.4017, 0.3192, 0.2295], ["H", "2i", 0.4525, 0.5024, 0.1284], ["H", "2i", 0.4751, 0.1161, 0.8462], ["Cu", "2i", 0.0829, 1.0101, 0.0927], ["C", "2i", 0.052, 0.2932, 0.8708], ["C", "2i", 0.0863, 0.463, 0.7968], ["C", "2i", 0.2305, 0.0788, 0.4432], ["C", "2i", 0.3511, 0.775, 0.9125], ["C", "2i", 0.4493, 0.9358, 0.2412], ["C", "2i", 0.4489, 1.0011, 0.4455], ["C", "2i", 0.4414, 0.3672, 0.1312], ["C", "2i", 0.4395, 0.0731, 0.6608], ["O", "2i", 0.0327, 0.7831, 0.1828], ["O", "2i", 0.1122, 0.2339, 0.9818], ["O", "2i", 0.1976, 0.8223, 0.847], ["O", "2i", 0.2332, 0.5825, 0.4138], ["O", "2i", 0.3423, 0.8372, 0.0127], ["O", "2i", 0.3613, 0.6736, 0.6082]], "relaxed_in": "r²SCAN+rVV10", "before_relaxation": {"source": "a measured one from the Crystallography Open Database", "space_group": "P-1", "cell": {"a": 7.414, "b": 8.228, "c": 10.902, "alpha": 76.96, "beta": 82.5, "gamma": 63.27}, "sites": [["N", "2i", 0.1377, 0.0806, 0.3501], ["N", "2i", 0.2387, 0.993, 0.2578], ["H", "2i", 0.0139, 0.5478, 0.8651], ["H", "2i", 0.0271, 0.4933, 0.7328], ["H", "2i", 0.1645, 0.1468, 0.5049], ["H", "2i", 0.1907, 0.6425, 0.3522], ["H", "2i", 0.2256, 0.4188, 0.8089], ["H", "2i", 0.2549, 0.705, 0.6701], ["H", "2i", 0.2865, 0.6531, 0.5548], ["H", "2i", 0.3095, 0.1512, 0.6525], ["H", "2i", 0.353, 0.3725, 0.0619], ["H", "2i", 0.3653, 0.4985, 0.4031], ["H", "2i", 0.4123, 0.2811, 0.2039], ["H", "2i", 0.4519, 0.4546, 0.1367], ["H", "2i", 0.4932, 0.1455, 0.8107], ["Cu", "2i", 0.0777, 0.9999, 0.1018], ["C", "2i", 0.0518, 0.2821, 0.8807], ["C", "2i", 0.0823, 0.4505, 0.8161], ["C", "2i", 0.2395, 0.0824, 0.4405], ["C", "2i", 0.3426, 0.7859, 0.9187], ["C", "2i", 0.4367, 0.913, 0.2571], ["C", "2i", 0.4484, 0.9966, 0.4477], ["C", "2i", 0.4502, 0.342, 0.1248], ["C", "2i", 0.4514, 0.0902, 0.649], ["O", "2i", 0.0254, 0.7821, 0.1811], ["O", "2i", 0.1046, 0.2159, 0.9928], ["O", "2i", 0.1978, 0.8369, 0.8477], ["O", "2i", 0.2378, 0.5549, 0.4158], ["O", "2i", 0.3283, 0.8334, 0.0225], ["O", "2i", 0.3468, 0.657, 0.6152]]}}, "values": {"formation_energy_eV_per_atom": -0.486, "energy_above_hull_meV_per_atom": 198, "cohesive_energy_eV_per_atom": 4.58, "band_gap_eV": 1.3, "gap_is_direct": true, "least_direct_gap_eV": 1.3, "density_g_per_cm3": 1.85, "volume_Å3_per_atom": 8.88, "magnetic_order": "antiferromagnetic", "kind_of_order_is_decided_in_this_method": true, "net_moment_μB_per_formula_unit": 0.0, "covalent_groups_of_non_metals_per_formula_unit": {"C8H6N4": 1, "C2H3O2": 4, "H2O": 4}, "dimensions_of_bonding": 1, "is_polar": false, "nearest_neighbours_Å": {"H–O": 0.97, "H–C": 1.08, "C–O": 1.26, "N–C": 1.32, "C–C": 1.38, "Cu–O": 1.97}, "neighbours": {"N1": "1 C at 1.32 Å and 1 N at 1.33 Å (C–N–N 119°)", "N2": "1 C at 1.33 Å, 1 N at 1.33 Å (C–N–N 120°) and 1 Cu at 2.15 Å", "H1, H2, H3, H5, H8, H9, H11, H12 and H13": "1 C at 1.08 to 1.09 Å", "H4, H7 and H10": "1 O at 0.97 to 0.98 Å, facing 1 O at 1.76 to 1.91 Å (O–H···O 163 to 172°)", "H6": "1 O at 0.97 Å, facing 1 O at 2.09 Å (O–H···O 146°)", "Cu": "4 O (2 at 1.97, 1 at 1.98 and 1 at 1.99 Å), 1 N at 2.15 Å and 1 Cu at 2.54 Å [CuO₄N square pyramid]", "C1 and C4": "2 O at 1.26 to 1.27 Å (124 to 125° apart) and 1 C at 1.50 Å", "C2 and C7": "3 H at 1.09 Å and 1 C at 1.50 Å", "C3 and C5": "1 H at 1.08 Å, 1 N at 1.32 to 1.33 Å and 1 C at 1.39 to 1.41 Å (N–C–C 123 to 124°)", "C6": "3 C (1 at 1.38, 1 at 1.41 and 1 at 1.47 Å)", "C8": "1 H at 1.08 Å and 2 C at 1.38 and 1.39 Å (C–C–C 118°)", "O1, O2, O3 and O5": "1 C at 1.26 to 1.27 Å and 1 Cu at 1.97 to 1.99 Å (C–O–Cu 120 to 124°)", "O4 and O6": "2 H at 0.97 to 0.98 Å (106 to 107° apart)"}, "lowest_mixture_of_other_formulas": [{"formula": "(NH4)4(CO3)(HCO3)2·H2O", "space_group": "Fmm2", "share_of_atoms": 0.308, "formation_energy_eV_per_atom": -0.915, "structure_is_from": "the Materials Project"}, {"formula": "(NH4)2CO3·H2O", "space_group": "Pnma", "share_of_atoms": 0.283, "formation_energy_eV_per_atom": -0.855, "structure_is_from": "OQMD"}, {"formula": "C", "share_of_atoms": 0.225}, {"formula": "H2O", "space_group": "R-3", "share_of_atoms": 0.15, "formation_energy_eV_per_atom": -1.067, "structure_is_from": "the Materials Project"}, {"formula": "Cu", "share_of_atoms": 0.033}], "energy_above_that_mixture_meV_per_atom": 198}, "measured": ["Measured at 213 K: a = 7.414 Å, b = 8.228 Å, c = 10.902 Å, α = 76.96°, β = 82.50° and γ = 63.27° (Dalton transactions, 2007; COD 7005646). The relaxed volume is 7.8% smaller. In the measured cell, the relaxed fractional coordinates put every atom but H within 0.27 Å of its measured place, and every H within 0.45 Å. A measured place of H is often rough, above all where it was found with X-rays, which hardly see H and put it too near the atom that it is bonded to."], "notes_on_the_results": {"notes": ["DFT reaches this structure both by itself and after a learned potential has taken the relaxation's first steps. No distortion of lower symmetry was looked for, except any that an order of spins or orbitals brings, so the crystal may be unstable against one.", "Its volume ends 8% smaller than in the measured structure from which it began. The calculation leaves out thermal and zero-point expansion.", "The strongest bonds, judged by their lengths, form chains and separate H₂O groups, and the shortest contact between those is H–O at 1.76 Å. That joins two of one kind of part, and not parts of different kinds. Between atoms other than H it is O–O at 2.73 Å.", "The band gap is direct, at the zone-boundary point k = (0.5, 0.5, 0). The conduction bands are as low at the zone-boundary point k = (0.5, 0.5, 0.5), to within 0.01 eV. Here k is in the reciprocal axes of the conventional cell."]}, "run_times": {"relaxation_and_ground_state": ["The learned potential PET-MAD, first guess at the structure, which DFT may not use (60 atoms): 67 s on 4 vCPUs (AMD EPYC).", "r²SCAN+rVV10 single point, 27 runs: from 9 s (60 atoms, 24 k-points, light settings) to 51 s (60 atoms, 96 k-points, spin-polarised) on 16 vCPUs (AMD EPYC), summing to 10 min.", "r²SCAN+rVV10 relaxation, 6 runs (60 atoms, spin-polarised): from 17 s (18 k-points, 2 steps) to 1.8 min (40 k-points, 14 steps) on 16 vCPUs (AMD EPYC), summing to 7.0 min.", "r²SCAN+rVV10 single point with band energies, 2 runs (60 atoms, 90 k-points, spin-polarised): 2.3 min (bands at 53 k-points) and 2.9 min (bands at 94 k-points) on 16 vCPUs (AMD EPYC).", "Together these used 6.1 vCPU-hours."]}}